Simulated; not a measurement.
{"property": "XPS core-level shifts at a defect", "host": "silicon", "formula": "Si", "space_group": "Fd-3m", "defect": "an interstitial Zn", "symbol": "Zn_i(+2)", "charge": 2, "series": ["Core-level shifts of the host's atoms around an interstitial guest in silicon"], "method": "Every value is calculated by DFT, and not measured, in the plane-wave PAW program VASP 6.6.1. The cell has 216 sites, on a lattice from r²SCAN in our DFT code, with one mean-value k-point, a cutoff of 320 eV, a finer grid for the density than usual and the PAW files Si_GW and Zn. The start is the lowest state of this charge in an earlier search of many sites, shapes and spins, in r²SCAN and HSE06. Its relaxation is in the meta-GGA r²SCAN, as a closed shell. That state's bonds, charges and core levels are used to choose at most three atoms, within 5.5 Å of the defect. On that structure, r²SCAN, the screened hybrid HSE06 and the GGA PBEsol give each one's binding energy as the difference of two total energies (ΔSCF), without and with a whole core hole. Its electron leaves the cell, the valence electrons relax, and the atoms and the other core electrons are held. The hole has no spin, and there is no spin–orbit coupling. Such an energy holds a constant of the PAW file, so only its shift is given, from a reference in the same supercell. Our own code aligns each cell with the perfect one by its far atoms' core levels, and takes out the potential of a charged defect's images, as Kumagai and Oba's point charges (Phys. Rev. B 89, 195205) in the crystal's calculated static permittivity. The warm-ups start from neutral atoms' density, which in a charged cell draws a harmless warning from VASP's mixer (BRMIX).", "definitions": "A positive shift is to a higher binding energy. It's that between two peaks of one sample, with one Fermi level, in the limit of few defects. A defect that moves the Fermi level also moves all the peaks together, which isn't counted. A charged defect's own potential is counted, with no screening by free carriers or by a nearby defect of the other sign. The initial-state part is from the Kohn–Sham core level in the ground state, and the screening part is the rest, which is negative where the electrons screen the hole better than at the reference. The final state is the one that an SCF with a closed shell reached, and there are no satellites, widths or intensities. Few atoms lie beside a dilute defect, so a shift doesn't show that its peak could be seen. A small v is a vacancy.", "lab_check": "This method missed its lab check, whose mark was a mean miss of 25%. On 36 shifts of a host's atom with one or two known bonds changed, r²SCAN's mean miss was 0.63 eV, or 56% of the measured shifts' mean size (59% in HSE06 and 52% in PBEsol). Of the 34 that were measured at 0.3 eV or more, it gave 33 the right sign and 1 almost no shift, but it gave the smaller shift of Si–H in silicon the wrong sign. All are lines of O, C, Si, Ge or As, so no metal's line was checked, and none was measured at a lone defect in a bulk crystal. They are of the same bond at a surface, at an interface or in a film, where its strain, screening and charge differ. Our shift was too large in 13 of the 14 where our defect was charged (mostly O–H), and too small in 15 of the 22 where it was neutral. On 6 shifts between two forms of a guest, mostly in heavily doped or implanted samples, r²SCAN's mean miss was 2.55 eV (89%), with every sign right. Most of that miss is from two shifts in SiO₂ between forms of opposite charge, which it made about 2.5 times too large.", "known_error": "In our tests in r²SCAN, a cell about twice as large moved 35 shifts at 16 charged defects by a mean 0.02 eV (1.5% of their mean size) and at most 0.08, and 12 shifts at 6 neutral ones by a mean 0.04 eV (6%) and at most 0.15, at a deep defect in silicon. A cutoff of 600 eV with harder PAW files for the light elements moved 20 shifts by a mean 0.01 eV (0.7%). Like atoms' core levels in the perfect cells differ by up to 0.04 eV, and mostly by under 0.01, so a shift of under 0.1 eV means little. Searching 47 defects again, with three times the random moves, found a state that was over 0.1 eV lower at 5 of their 154 stable charges (3%), all in oxides.", "notes": ["With one k-point, atoms that should be alike beside a deep defect in silicon can differ in their places and shifts, and the most shifted of them is the one given. ", "In our tests on a few gas molecules, the frozen core of this PAW file for Si made Si 2p shifts about 10% larger than all-electron ΔSCF's in PySCF with bonds to F or Cl, and about 20% with bonds to O."], "lines": [{"line": "Zn 2p", "atom": "Zn1", "which": "the defect's own Zn", "neighbours_in_r²SCAN": "10 Si at 2.46 to 2.77 Å", "against": "the line of Zn_Si(-2) in the same crystal", "no_value": {"r²SCAN": "With the core hole, a level was partly filled."}}, {"line": "Si 2p", "atom": "Si2", "which": "the Si whose bonds the defect changes most, or one of several such, which is on or near a site of its own, 2.5 Å from the nearest part of the defect", "neighbours_in_r²SCAN": "4 Si at 2.36 to 2.42 Å and 1 Zn at 2.46 Å", "against": "the line of Si in the perfect crystal", "note": "With the hole the lowest empty level lies only 0.06 eV in PBEsol above the highest filled one, at this k-point. So some charge may have fallen towards that hole, or another final state may lie close by, and this shift is less sure.", "shift_eV": {"r²SCAN": 0.98, "HSE06": 1.0, "PBEsol": 0.91}, "agreement_between_methods": "The three methods agree on the sign. They span 0.09 eV, or 9% of their mean size.", "parts_in_r²SCAN_eV": {"initial_state": 1.05, "screening": -0.07}, "alignment_and_images_included_in_r²SCAN_eV": 0.44, "reference_sites_in_r²SCAN": [{"neighbours": "4 Si at 2.36 Å"}]}], "structure_in_r²SCAN": {"shape": "One Zn lies between the sites, with 10 Si at 2.46 to 2.77 Å.", "largest_force_eV_per_Å": 0.03, "triplet_above_the_closed_shell_at_this_structure_and_k_point_eV": 0.45, "nearest_and_most_shifted_atoms": {"columns": "atom, x, y and z (Å from the defect's middle), and initial-state shift (eV; Si 2p and Zn 2p) from its own site in the perfect crystal, or for one of the defect's own atoms from its reference", "rows": ["Zn1 0.000 0.000 0.000 +2.76", "Si2 1.420 1.424 -1.420 +1.05", "Si3 1.415 -1.425 1.428 +1.05", "Si4 -1.428 -1.425 -1.415 +1.05", "Si5 -1.427 1.416 1.427 +1.05", "Si6 2.762 -0.001 0.004 +0.91", "Si7 -0.004 -0.001 -2.762 +0.91", "Si8 -0.004 2.764 0.004 +0.91", "Si9 -0.007 -2.770 0.007 +0.91", "Si10 -0.007 -0.005 2.773 +0.91", "Si11 -2.773 -0.005 0.006 +0.91", "Si12 4.091 -1.381 -1.373 +0.53", "Si13 1.374 -1.381 -4.091 +0.53", "Si14 4.091 1.377 1.384 +0.53", "Si15 -1.384 1.376 -4.091 +0.53", "Si16 1.373 4.094 1.384 +0.53"]}, "references": {"Zn_Si(-2)": "One Zn lies on a 4-fold site of Si, with 4 Si at 2.34 Å."}, "primitive_cell_Å": ["0.0000 2.7221 -2.7221", "-2.7221 -2.7221 0.0000", "0.0000 2.7221 2.7221"], "supercell_matrix": [[-3, -6, -3], [-3, 0, 3], [-3, 0, -3]], "nearest_image_Å": 16.3}, "run_times": ["r²SCAN relaxation in VASP, with core levels and a triplet's single point, 2 runs (216 to 217 atoms): 1,146 to 1,458 s each on 16 vCPUs (AMD EPYC).", "r²SCAN relaxation of the perfect cell in VASP, with core levels (216 atoms): 389 s on 16 vCPUs (AMD EPYC).", "r²SCAN single point in VASP, and its Bader charges in critic2 (216 atoms): 1,097 s on 16 vCPUs (AMD EPYC).", "r²SCAN single points without a core hole and with each, in VASP, from a semilocal warm-up, 3 runs (216 to 217 atoms): 480 to 2,591 s each on 16 vCPUs (AMD EPYC).", "HSE06 single point without a core hole, in VASP, from a semilocal warm-up, 2 runs (216 to 217 atoms): 1,142 to 1,263 s each on 16 vCPUs (AMD EPYC).", "HSE06 single point with a core hole, in VASP, from a semilocal warm-up, 2 runs (216 to 217 atoms): 1,103 to 1,826 s each on 16 vCPUs (AMD EPYC).", "PBEsol single points without a core hole and with each, in VASP, from a semilocal warm-up, 2 runs (216 to 217 atoms): 772 to 909 s each on 16 vCPUs (AMD EPYC).", "PBEsol single point without a core hole, in VASP, from a semilocal warm-up (216 atoms): 176 s on 16 vCPUs (AMD EPYC)."]}